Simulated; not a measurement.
{"formula": "LiBa2AlS4", "space_group": "P2_1/m", "property": "electric field gradients and quadrupole couplings", "method": {"name": "r²SCAN+rVV10", "program": "dft", "known_error": "In our tests on 74 crystals, 83 quadrupole couplings of various elements lay typically 10% from the measured ones, and within 25% four times in five, though small ones can be far off."}, "notes": ["The gradients are for atoms at rest. Vzz is the tensor's principal value of largest size. A coupling is the size of eQVzz/h, for the isotope's tabulated quadrupole moment Q (Stone, IAEA, INDC(NDS)-0833, 2021). A site's number counts its element's sites in the structure's order.", "The remaining notes are on the crystal's structure and ground state.", "The gap in r²SCAN+rVV10 is typically 20 to 30% too narrow, by our tests."], "caution": "Some of these results are doubtful; see the notes after them.", "structure": {"cell": {"a": 7.207, "b": 6.938, "c": 8.212, "beta": 106.55}, "sites": [["Li", "2e", 0.2179, 0.25, 0.3054], ["Ba", "2e", 0.741, 0.25, 0.4355], ["Ba", "2e", 0.7604, 0.25, 0.9406], ["Al", "2e", 0.2203, 0.25, 0.8028], ["S", "2e", 0.3911, 0.25, 0.0807], ["S", "2e", 0.3998, 0.25, 0.6157], ["S", "4f", 0.0128, 0.0027, 0.7465]], "relaxed_in": "r²SCAN+rVV10", "starting_structure": "a calculated one from the Open Quantum Materials Database"}, "values": {"sites": {"Li": {"Vzz_1e21_V_per_m2": -0.094, "asymmetry": 0.11, "isotope": "7Li", "quadrupole_coupling_size_MHz": 0.091, "highest_NQR_line_MHz": 0.046}, "Ba1": {"Vzz_1e21_V_per_m2": -1.95, "asymmetry": 0.18, "isotope": "137Ba", "quadrupole_coupling_size_MHz": 11.1, "highest_NQR_line_MHz": 5.58}, "Ba2": {"Vzz_1e21_V_per_m2": 3.47, "asymmetry": 0.86, "isotope": "137Ba", "quadrupole_coupling_size_MHz": 19.8, "highest_NQR_line_MHz": 11.1}, "Al": {"Vzz_1e21_V_per_m2": 0.45, "asymmetry": 0.56, "Vzz_axis": "along b", "isotope": "27Al", "quadrupole_coupling_size_MHz": 1.61, "highest_NQR_line_MHz": 0.459}, "S1": {"Vzz_1e21_V_per_m2": 5.86, "asymmetry": 0.02, "isotope": "33S", "quadrupole_coupling_size_MHz": 9.84, "highest_NQR_line_MHz": 4.92}, "S2": {"Vzz_1e21_V_per_m2": 5.55, "asymmetry": 0.31, "isotope": "33S", "quadrupole_coupling_size_MHz": 9.32, "highest_NQR_line_MHz": 4.73}, "S3": {"Vzz_1e21_V_per_m2": 4.45, "asymmetry": 0.18, "isotope": "33S", "quadrupole_coupling_size_MHz": 7.48, "highest_NQR_line_MHz": 3.76}}}, "ground_state": {"method": "r²SCAN+rVV10", "program": "dft", "energy_above_hull_meV_per_atom": 0, "magnetic_order": "none"}, "notes_on_the_results": {"notes": ["By Löwdin's projections, Al's p orbital along the axis of Vzz holds 0.55 electrons, and the two across it 0.57 each on average. These counts move charge from anions to cations, so they compare only between sites with like neighbours, and to about 0.03 electron. In our tests an imbalance of under 0.2 electron followed the gradient poorly.", "Where the asymmetry is near 1, Vzz's sign and axis say little."]}, "run_times": {"this_property": ["r²SCAN+rVV10 single point with electric field gradients (16 atoms, 96 k-points): 10 s on 16 vCPUs (AMD EPYC).", "r²SCAN+rVV10 single point (16 atoms, 96 k-points): 16 s on 16 vCPUs (AMD EPYC).", "Together these used 6.9 vCPU-minutes."]}}